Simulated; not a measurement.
{"conductor": "PtAl2 (fluorite)", "fault": "antiphase boundary on (0 0 1), with the vector 1/2[1 0 0]", "series": ["Planar faults in PtAl2 (fluorite)", "The antiphase boundary on (0 0 1), with the vector 1/2[1 0 0], in fluorite conductors"], "method_of_the_energies": "Plane-wave PAW DFT in our DFT code, at 0 K, without vibrations or spin–orbit coupling. The periodic cell has 39 atoms, and two faults about 19 Å apart, which an inversion makes alike. r²SCAN relaxed its atoms (to 0.015 eV/Å, on a coarser mesh, and without the program's test for saddles) and its third vector. The energies are single points on a mesh of 692 k-points in the whole zone, in 2 layers along the normal, with a Gaussian smearing of 0.15 eV extrapolated to none, and with the search for lower electronic states on. Those in PBEsol and RPBE are on r²SCAN's structures, scaled evenly to each method's own bulk volume. The plane waves fade out smoothly around 570 eV in r²SCAN, 450 eV in PBEsol and 450 eV in RPBE. The fault's energy is the excess over the perfect crystal, on the same k-points in the plane, so that much of their error cancels.", "method_of_the_resistance": "Landauer transmission at zero bias between two semi-infinite perfect crystals, from plane-wave PAW DFT in our DFT code, in r²SCAN, PBEsol, LAK (the meta-GGA of Lebeda, Aschebrock and Kümmel) and PBEsol+SOC (with spin–orbit coupling), all on one structure. The junction's potential comes from a slab of 51 atoms, with about 15 Å or more of each crystal, k-points that span 38 Å or more, a Gaussian smearing of 0.1 eV and no search for lower electronic states. The program then solved that slab again with Fermi–Dirac occupations at 300 K, on k-points that it chose for an error of 2% in the resistance (484 inequivalent ones in r²SCAN, where the table of runs counts the first run's). Each crystal's potential comes from a bulk run of its own. The plane waves fade out smoothly around 570 eV in r²SCAN, 330 eV in PBEsol, 570 eV in LAK and 330 eV in PBEsol+SOC. The conductance per area, G, is averaged over the electrons' energies at 300 K, with the atoms at rest, and is summed over 1,332 inequivalent k-points in r²SCAN, which the program refined. With G₁ and G₂ the perfect crystals' ballistic conductances, the specific resistance is 1/G − (1/G₁ + 1/G₂)/2, a formula that takes the arriving electrons' directions to be randomised. 1 fΩ m² is 10⁻¹⁵ Ω m². The junction is one fault of the periodic cell, cut midway to the next on each side, and not relaxed again.", "structure_found_by": "The crystal above a plane was moved by the vector. r²SCAN relaxed that from a shaken start, in its smallest repeat. So it's the sharp fault, with no search for a wider or rebuilt one.", "tests": "For four faults in Cu, Ru and NiAl, a cell about 1.5 times as long, on finer meshes, changed the energy by under 1% and the resistance by under 3%. On 15 ordered grain boundaries in 11 conductors, 25 Å of each crystal in the slab changed the resistance by at most 0.5%. As a second code, SIESTA with TBtrans repeated 21 of our smaller general boundaries and faults in PBEsol, on the same structures and by the same formula. Of those, 9 had guests, and all were drawn at random. Our DFT code's whole resistance differed from SIESTA's by a median 0.9%, and by at most 19%.", "lab_check": "We found no usable measurement of the resistance of a boundary or fault in such a compound. On elemental metals' clean boundaries this method missed its lab check, as in earlier studies, since real polycrystals resisted up to several times as much. These energies haven't been compared with measurements.", "geometry": {"r²SCAN_lattice_constants_A": [5.906, 5.906, 5.906], "further_slide_as_it_relaxed_A": 0.0}, "energy_J_m2": {"r²SCAN": 0.486, "PBEsol": 0.439, "RPBE": 0.458}, "resistance": {"r²SCAN": {"specific_resistance_fOhm_m2": 0.499, "conductance_per_fOhm_m2": 0.6332, "perfect_crystal's_ballistic_conductance_per_fOhm_m2": 0.926, "percent_of_channels_reflected": 31.6, "program's_estimate_of_the_k_sum's_error_in_the_conductance_percent": 1.0}, "PBEsol": {"specific_resistance_fOhm_m2": 0.464, "conductance_per_fOhm_m2": 0.6484, "perfect_crystal's_ballistic_conductance_per_fOhm_m2": 0.927, "percent_of_channels_reflected": 30.1, "program's_estimate_of_the_k_sum's_error_in_the_conductance_percent": 1.1}, "LAK": {"specific_resistance_fOhm_m2": 0.506, "conductance_per_fOhm_m2": 0.6317, "perfect_crystal's_ballistic_conductance_per_fOhm_m2": 0.929, "percent_of_channels_reflected": 32.0, "program's_estimate_of_the_k_sum's_error_in_the_conductance_percent": 1.3}, "PBEsol+SOC": {"specific_resistance_fOhm_m2": 0.511, "conductance_per_fOhm_m2": 0.599, "perfect_crystal's_ballistic_conductance_per_fOhm_m2": 0.863, "percent_of_channels_reflected": 30.6, "program's_estimate_of_the_k_sum's_error_in_the_conductance_percent": 1.4}}, "its_range_across_methods_as_percent_of_their_mean": 9.5, "resistivity_that_one_such_fault_across_a_line_every_10_nm_would_add_uOhm_cm": {"r²SCAN": 4.99, "PBEsol": 4.64, "LAK": 5.06, "PBEsol+SOC": 5.11}, "copper_by_the_same_methods": {"of": "the mean of six asymmetric high-angle grain boundaries", "specific_resistance_fOhm_m2": {"r²SCAN": 0.185, "PBEsol": 0.184, "LAK": 0.19}, "this_one's_over_that": {"r²SCAN": 2.7, "PBEsol": 2.5, "LAK": 2.7}}, "the_fault": {"about": "In r²SCAN, against the perfect crystal with as many atoms. An atom is disturbed if its dozen or so nearest neighbours lie, as a root mean square, over 0.26 Å from their places on either side, where one of the wrong element counts as missing.", "repeat's_area_A2": 17.4, "excess_volume_A3_per_A2": 0.04, "disturbed_atoms_per_nm2": 22.9, "thickness_of_their_layer_A": 3.0, "change_in_pairs_within_2.76_A_per_nm2": {"Al–Al": 0.0, "Al–Pt": 0.0, "Pt–Pt": 0.0}, "shortest_distances_A": {"Al–Al": {"here": 2.95, "in_the_bulk": 2.95}, "Al–Pt": {"here": 2.55, "in_the_bulk": 2.56}, "Pt–Pt": {"here": 2.96, "in_the_bulk": 4.18}}, "roomiest_hole's_distance_to_its_atoms_A": {"here": 2.56, "in_the_bulk": 2.56}}, "structure": {"repeat_in_the_plane_A": [[4.1758, 0.0, 0.0], [0.0, 4.1758, 0.0]], "lower_crystal": {"fills_the_heights_below_A": -0.738, "vectors_A": [[-4.1758, 0.0, 0.0], [0.0, -4.1758, 0.0], [2.0879, 2.0879, 2.9528]], "atoms_A": [["Al", 2.088, 4.176, 1.476], ["Al", 2.088, 8.352, 4.429], ["Pt", 2.088, 2.088, 0.0]]}, "atoms_between_A": [["Pt", 2.088, 2.088, 0.0], ["Al", 0.0, 2.088, 1.477], ["Al", 2.088, -0.001, 1.477], ["Pt", 0.001, 0.0, 2.945], ["Al", 2.09, -0.001, 4.435], ["Al", 0.006, 2.087, 4.436], ["Pt", 2.095, 2.086, 5.899], ["Al", 2.1, -0.001, 7.385], ["Al", 0.008, 2.09, 7.387], ["Pt", 0.013, 0.003, 8.875], ["Al", 2.099, 0.002, 10.356], ["Al", 0.01, 2.091, 10.357], ["Pt", 0.009, 0.004, 11.839], ["Al", 0.014, 2.092, 13.325], ["Al", 2.098, 0.006, 13.327], ["Pt", 2.102, 2.094, 14.816], ["Al", 0.012, 2.095, 16.275], ["Al", 2.1, 0.006, 16.276], ["Pt", 0.01, 0.008, 17.768], ["Al", 2.098, 0.01, 19.233], ["Al", 0.011, 2.096, 19.233]], "upper_crystal": {"fills_the_heights_above_A": 19.971, "vectors_A": [[-4.1758, 0.0, 0.0], [0.0, -4.1758, 0.0], [2.0879, 2.0879, 2.9528]], "atoms_A": [["Al", 2.098, -4.167, 16.28], ["Al", 2.098, 0.009, 19.233], ["Pt", 2.098, -6.255, 14.804]]}}, "run_times": ["r²SCAN relaxation of the bulk, in our DFT code (3 atoms): 8 s on one H100.", "r²SCAN relaxation of the faulted cell, in our DFT code (39 atoms): 49 s on 16 vCPUs (AMD EPYC).", "r²SCAN single points of the grains' perfect crystals, in our DFT code, 2 runs (3 atoms): 25 to 406 s each on 16 vCPUs (Intel Xeon, Intel Xeon Platinum 8375C).", "r²SCAN single point of the bicrystal, in our DFT code (39 atoms): 633 s on 32 vCPUs (Intel Xeon).", "PBEsol relaxation of the bulk, in our DFT code (3 atoms): 13 s on 16 vCPUs (Intel Xeon).", "PBEsol single point of the bicrystal, in our DFT code (39 atoms): 147 s on 32 vCPUs (AMD EPYC).", "PBEsol single points of the grains' perfect crystals, in our DFT code (3 atoms): 85 s on 16 vCPUs (Intel Xeon).", "RPBE relaxation of the bulk, in our DFT code (3 atoms): 11 s on 16 vCPUs (AMD EPYC).", "RPBE single point of the bicrystal, in our DFT code (39 atoms): 449 s on 32 vCPUs (Intel Xeon).", "RPBE single points of the grains' perfect crystals, in our DFT code (3 atoms): 69 s on 16 vCPUs (Intel Xeon).", "r²SCAN transmission in our DFT code (51 atoms): 2,221 s on 32 vCPUs (AMD EPYC).", "PBEsol transmission in our DFT code (51 atoms): 759 s on 32 vCPUs (AMD EPYC).", "LAK transmission in our DFT code (51 atoms): 1,117 s on 32 vCPUs (Intel Xeon).", "PBEsol+SOC transmission in our DFT code (51 atoms): 264 s on one H100."]}